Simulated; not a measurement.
{"formula": "V6SiSb", "space_group": "Pm-3", "property": "surface energy and work function", "of": {"face": "(1 1 0)", "termination": "half a plane of V, with V at 0.80 Å beneath it as cut"}, "method": {"name": "r²SCAN on a slab", "program": "dft", "known_error": "In our r²SCAN tests, work functions were 0.2 eV too low on average and up to 0.7 (37 faces of 16 crystals), and five elements' mean surface energies within 21% of measurement; compounds' are untested."}, "notes": ["The surface stress is rough: in our test on one face of a metal, it went from 0.8 to 1.9 N/m with the mesh and the thickness.", "The cut leaves half of one plane on each side, and a face that ends in a whole plane can have very different values.", "The cut breaks 43.0 V–V (2.27 to 2.94 Å), 12.3 V–Sb (2.71 Å) and 12.3 V–Si (2.65 Å) bonds per nm², for the two new faces together.", "The slab is bare and stoichiometric. A learned potential (PET-OMat) chose its cut and starting positions, from which r²SCAN relaxed it. A reconstruction may have been missed, and no other thickness was tried.", "The values leave out spin–orbit coupling."], "structure": {"cell": {"a": 4.799}, "sites": [["V", "6f", 0.2365, 0, 0.5], ["Si", "1a", 0, 0, 0], ["Sb", "1b", 0.5, 0.5, 0.5]], "relaxed_in": "r²SCAN", "starting_structure": "a calculated one, made by putting other elements into a structure from the Materials Project or the Crystallography Open Database and relaxing it with the learned potential PET-OMat", "slab": {"atoms": 64, "thickness_A": 13.6, "surface_cell": {"a": 4.8, "b": 13.57, "gamma": 90.0}}}, "values": {"surface_energy_J_per_m2": 2.53, "work_function_eV": 3.93, "tensile_surface_stress_averaged_over_directions_N_per_m": 0.6, "outer_atoms_move_out_from_slab_middle_A": {"V": -0.18}}, "ground_state": {"method": "r²SCAN", "program": "dft", "energy_above_hull_meV_per_atom": 25, "magnetic_order": "none"}, "notes_on_the_results": {"notes": ["Another cut of this face gives 2.49 J/m², as the mean of its two sides.", "Another cut of this face gives 2.45 J/m², as the mean of its two sides."]}, "run_times": {"this_property": ["The learned potential PET-OMat, first guess at the structure, which DFT may not use (8 atoms): 9 s on 4 vCPUs (Intel Xeon).", "The learned potential PET-OMat, screening and relaxations of candidate slabs, 3 runs (at most 112 atoms): from 54 s (1 face) to 2.6 min (8 faces) on 16 vCPUs, summing to 4.6 min.", "r²SCAN relaxation in a fixed cell, 6 runs (cell with vacuum): from 21 s (32 atoms, 36 k-points, 5 steps) to 3.0 min (64 atoms, 24 k-points, 12 steps) on 16 vCPUs, summing to 8.8 min.", "r²SCAN single point, 8 runs: from 23 s (16 atoms, 960 k-points) to 4.2 min (64 atoms, 40 k-points, cell with vacuum) on 16 vCPUs, summing to 9.3 min.", "r²SCAN single point, 3 runs (8 atoms): from 65 s (1,536 k-points) to 2.6 min (1,920 k-points) on 4 vCPUs (Intel Xeon), summing to 5.3 min.", "Together these used 6.4 vCPU-hours.", "These runs were for 6 cuts of its faces together."]}}